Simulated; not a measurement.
{"formula": "MgMoPd6", "space_group": "P4/mmm", "property": "magnetic moments under pressure", "method": {"name": "r²SCAN, from cells of slightly less and more volume with the shape and atoms relaxed, at 0 K", "program": "dft", "known_error": "In our tests of r²SCAN on three strongly magnetic metals, the net moment's fall with pressure was within 12% of the measured one in two of them, but three times too small in YFe₂, and in 29 crystals whose d ln m/d ln V was 1 or more, another meta-GGA found no magnetic order in half, and typically differed by a factor of two in the rest."}, "caution": "The crystal's structure or ground state is in some doubt; see the notes after the results.", "structure": {"cell": {"a": 3.909, "c": 7.854}, "sites": [["Mg", "1a", 0, 0, 0], ["Mo", "1b", 0, 0, 0.5], ["Pd", "1c", 0.5, 0.5, 0], ["Pd", "1d", 0.5, 0.5, 0.5], ["Pd", "4i", 0, 0.5, 0.2587]], "relaxed_in": "r²SCAN", "starting_structure": "a calculated one from the Alexandria database"}, "values": {"log_moment_slope_with_log_volume": 3.46, "hydrostatic_bulk_modulus_GPa": 175}, "ground_state": {"method": "r²SCAN", "program": "dft", "energy_above_hull_meV_per_atom": 5, "magnetic_order": "antiferromagnetic", "kind_of_order_is_decided_in_this_method": false}, "notes_on_the_results": {"notes": ["With 2% less and more volume (steps of 0.02 in ln V), and the shape and atoms relaxed, in the same magnetic order, the pressure changes by +3.71 and −3.31 GPa, which is a bulk modulus of 175 GPa. Each 1% of volume changes a by 0.32% and c by 0.36%.", "The integral of the spin density's size, which is 0.09 μB per atom, changes by −7.27% when squeezed and by +6.58% when stretched, so d ln m/d ln V is 3.46.", "The remaining notes are on the crystal's structure and ground state.", "The crystal lies 5 meV per atom above another structure of this formula, one built by analogy with a form of MgPd₆Sb, in space group P4/mmm too but with its atoms arranged differently.", "The magnetic order is undecided, since the lowest states are too close to rank with confidence. DFT often gives a metal weak moments that the real one lacks, so this one's may not be real."]}, "run_times": {"this_property": ["r²SCAN relaxation in a fixed cell, 5 runs (16 atoms, 392 k-points, spin-polarised): from 42 s (1 step) to 91 s (3 steps) on 16 vCPUs (AMD EPYC), summing to 5.3 min."]}}